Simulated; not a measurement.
{"formula": "BaCa2LaIr", "space_group": "P4/mmm", "property": "optical response and colour of a metal", "method": {"name": "r²SCAN", "program": "dft", "known_error": "In our tests on 21 metals, its reflectance near 633 nm missed the measured one by 4 percentage points in the median, but by 19 to 28 in copper, TiN and AuAl₂, and in an earlier test by 38 in VN."}, "notes": ["The spectrum is that of independent particles, without local fields or spin–orbit coupling. The free electrons' damping isn't calculated, but taken as 0.1 eV. The transitions between bands are smeared by 0.1 eV, and their lifetimes, which would smooth peaks and dips, are left out.", "A reflectance is a flat surface's at normal incidence, and the colour is that of its mirror reflection in daylight. They and ε are means over polarisations. The film is free-standing and has that mean ε, and the sunlight is AM1.5G. The sphere is far smaller than the wavelength, and a value for a range is a mean over photon energy. The dip is the lowest clear local minimum from 390 to 750 nm, and its place is only rough.", "r²SCAN misplaces the f levels of La, so the transitions from or to them are unreliable.", "The lowest plasmon is taken as the first energy at which ε₁ rises through zero with an ε₂ under 2, or under 5 if that zero is sharp. The strongest peak of energy loss can lie far higher. Over 8 eV ε₁ often grazes zero, so the plasmon can be many eV wide, and another zero could have counted. Its energy hasn't been tested against measurement."], "structure": {"cell": {"a": 5.836, "c": 5.528}, "sites": [["Ba", "1a", 0, 0, 0], ["Ca", "2e", 0, 0.5, 0.5], ["La", "1c", 0.5, 0.5, 0], ["Ir", "1d", 0.5, 0.5, 0.5]], "relaxed_in": "r²SCAN", "starting_structure": "a calculated one from the Alexandria database"}, "values": {"unscreened_plasma_energy_of_free_electrons_eV": 2.75, "polarisation_of_plasmon_and_onset": "none, as they are those of the mean ε", "lowest_plasmon_eV": 9.63, "interband_onset_eV": null, "reflectance_percent": {"450 nm": 56, "550 nm": 49, "633 nm": 48, "650 nm": 47}, "permittivity_at_633_nm": {"ε1": 1.5, "ε2": 14}, "dip_in_reflectance": {"wavelength_nm": 700, "reflectance_percent": 47}, "interband_ε2": {"0.5 eV": 38, "0.75 eV": 28, "1 eV": 21, "1.25 eV": 19, "1.5 eV": 14, "2 eV": 14, "3 eV": 8.1, "5 eV": 3.0}, "colour_CIELAB": {"L*": 76, "a*": 0, "b*": -5, "C*": 5}, "sunlight_absorbed_by_an_opaque_piece_percent": 48, "daylight_through_a_10_nm_film_percent": 32, "width_of_hyperbolic_range_eV": 0.0, "absorption_of_a_small_sphere_in_water_um2_per_um3": {"400 to 700 nm": 26, "700 to 1350 nm": 8.1}, "mean_interband_ε2_from_800_to_2500_nm": 23}, "ground_state": {"method": "r²SCAN", "program": "dft", "energy_above_hull_meV_per_atom": 34, "magnetic_order": "none"}, "notes_on_the_results": {"notes": ["The free electrons' plasma energy is 2.75 eV (2.8 across c and 2.7 along c). The mean ε₁ first rises through zero at 1.57 eV, but with an ε₂ of 14 that is too damped to count as a plasmon. The lowest zero that is sharp, or has little loss, is the plasmon at 9.63 eV. By axis, the lowest plasmons are: 4.75 eV (a zero at 3.57 eV is too damped) across c and none under 8 eV (a zero at 0.54 eV is too damped) along c.", "Up to 8 eV, the mean ε₂ of the transitions between bands has local peaks of 3.2 at 5.2 eV and 3.0 at 6.5 eV. It is already over 1 at 0.3 eV, the lowest energy that is looked at, so no onset is given. A clear window, in which it stays under 1 just above the plasmon, is looked for only where the plasmon lies under 5 eV.", "At 633 nm, by axis, ε is −1.3 + 12i across c and 7.1 + 17i along c.", "Between 0.5 and 5 eV, a small sphere of it in water absorbs with its most prominent peak at 4.41 eV, where its cross-section for each volume is 107 μm² per μm³ and ε is −1.5 + 2.6i for the polarisation that absorbs most. The sphere's plasmon needs ε₁ near −3.5 and a small ε₂.", "From 0.54 eV to 2.59 eV, ε₁ is negative for one polarisation and positive for another, and that is the widest of several such stretches. But to count as hyperbolic it has to be larger in size than ε₂ in both, and no such range is 0.05 eV wide. Within that stretch it comes nearest at 2.37 eV, where ε is −3.4 + 10i across c and 7.2 + 22i along c."]}, "run_times": {"this_property": ["r²SCAN single point with independent-particle optics (5 atoms, 320 k-points, 80-point k-mesh for the optics, 112 bands, k·p interpolation between the k-points): 36 s on 4 vCPUs (AMD EPYC)."]}}